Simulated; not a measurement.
{"formula": "YCu3O4", "space_group": "Pm-3n", "property": "band gap", "method": {"name": "HSE06, without phonons or spin–orbit coupling", "program": "dft", "known_error": "In our tests on nine magnetic oxides of copper, HSE06's gap was always wider than the measured one, by 1.4 eV on average."}, "notes": ["Whether the gap is direct is judged in the zone of the magnetic cell, which is twice as large as the crystal's primitive cell and folds its bands.", "The remaining notes are on the crystal's structure and ground state.", "r²SCAN binds monovalent Cu in oxides too weakly against divalent Cu and the metal, by about 0.1 eV for each Cu atom in our test against measurement. So it makes Cu₂O unstable against CuO and Cu, though the real one is stable.", "Without a U, r²SCAN can turn an insulating oxide or halide with moments into a metal.", "r²SCAN can give a metal moments that are too large, or that the real one lacks, and can choose the wrong order."], "caution": "The crystal's structure or ground state is in some doubt; see the notes after the results.", "values": {"band_gap_eV": 0.13, "gap_type": "indirect", "least_direct_gap_eV": 0.31, "sizes_of_the_largest_moments_within_atomic_spheres_μB": {"Cu": 0.44, "O": 0.21}}, "structure": {"cell": {"a": 5.595}, "sites": [["Y", "2a", 0, 0, 0], ["Cu", "6c", 0.25, 0, 0.5], ["O", "8e", 0.25, 0.25, 0.25]], "relaxed_in": "r²SCAN", "starting_structure": "a calculated one from the Alexandria database"}, "ground_state": {"method": "r²SCAN", "program": "dft", "energy_above_hull_meV_per_atom": 69, "band_gap_eV": 0.0, "magnetic_order": "antiferromagnetic"}, "notes_on_the_results": {"notes": ["The remaining notes are on the crystal's structure and ground state.", "In its magnetic order, a distortion shifts atoms by up to 0.02 Å, which is averaged out in the structure that is given."]}, "run_times": {"this_property": ["HSE06 single point with band energies, 3 runs (32 atoms, 50 k-points, spin-polarised): from 1.7 min (bands at 3 k-points) to 1.9 min (bands at 6 k-points) on 32 vCPUs (AMD EPYC), summing to 5.3 min.", "PBEsol+U single point, 2 runs (32 atoms, 2×2×2 k-mesh, spin-polarised): 16 to 18 s each on 4 vCPUs (AMD EPYC).", "PBEsol+U search for the lowest filling of the orbitals (32 atoms, 2×2×2 k-mesh, spin-polarised, light settings): 34 s on 4 vCPUs (AMD EPYC).", "HSE06 single point with band energies (32 atoms, 50 k-points, bands at 6 k-points, spin-polarised): 9.8 min on 32 vCPUs (AMD EPYC).", "Together these used 8.2 vCPU-hours."]}}